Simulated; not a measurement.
{"formula": "Pd3RhTe8", "space_group": "C2/m", "property": "optical response and colour of a metal", "method": {"name": "r²SCAN+rVV10", "program": "dft", "known_error": "In our tests on 21 metals, its reflectance near 633 nm missed the measured one by 4 percentage points in the median, but by 19 to 28 in copper, TiN and AuAl₂, and in an earlier test by 38 in VN."}, "notes": ["The spectrum is that of independent particles, without local fields or spin–orbit coupling. The free electrons' damping isn't calculated, but taken as 0.1 eV. The transitions between bands are smeared by 0.1 eV, and their lifetimes, which would smooth peaks and dips, are left out.", "A reflectance is a flat surface's at normal incidence, and the colour is that of its mirror reflection in daylight. They and ε are means over polarisations. The film is free-standing and has that mean ε, and the sunlight is AM1.5G. The sphere is far smaller than the wavelength, and a value for a range is a mean over photon energy.", "Local fields would change ε most for light polarised perpendicular to its layers.", "The lowest plasmon is taken as the first energy at which ε₁ rises through zero with an ε₂ under 2, or under 5 if that zero is sharp. The strongest peak of energy loss can lie far higher. Over 8 eV ε₁ often grazes zero, so the plasmon can be many eV wide, and another zero could have counted. Its energy hasn't been tested against measurement."], "structure": {"cell": {"a": 10.423, "b": 8.062, "c": 8.729, "beta": 126.95}, "sites": [["Pd", "2a", 0, 0, 0], ["Pd", "4f", 0.25, 0.25, 0.5], ["Rh", "2b", 0, 0.5, 0], ["Te", "4i", 0.2081, 0, 0.6707], ["Te", "4i", 0.2973, 0, 0.3338], ["Te", "8j", 0.0514, 0.2553, 0.8399]], "relaxed_in": "r²SCAN+rVV10", "starting_structure": "a calculated one from the Alexandria database"}, "values": {"unscreened_plasma_energy_of_free_electrons_eV": 3.85, "least_unscreened_plasma_energy_over_polarisations_eV": 3.23, "polarisation_of_plasmon_and_onset": "in the direction in which the crystal conducts best", "lowest_plasmon_eV": 18.44, "interband_onset_eV": null, "reflectance_percent": {"450 nm": 67, "550 nm": 69, "633 nm": 69, "650 nm": 69}, "permittivity_at_633_nm": {"ε1": -14, "ε2": 26}, "interband_ε2": {"0.5 eV": 85, "0.75 eV": 61, "1 eV": 44, "1.25 eV": 38, "1.5 eV": 33, "2 eV": 24, "3 eV": 8.4, "5 eV": 3.6}, "plasmonic_quality_−ε1/ε2_at_633_nm": 0.53, "colour_CIELAB": {"L*": 87, "a*": -1, "b*": 2, "C*": 2}, "sunlight_absorbed_by_an_opaque_piece_percent": 31, "daylight_through_a_10_nm_film_percent": 20, "width_of_hyperbolic_range_eV": 0.0, "absorption_of_a_small_sphere_in_water_um2_per_um3": {"400 to 700 nm": 15, "700 to 1350 nm": 3.7}, "mean_interband_ε2_from_800_to_2500_nm": 49}, "ground_state": {"method": "r²SCAN+rVV10", "program": "dft", "energy_above_hull_meV_per_atom": 1, "magnetic_order": "none"}, "notes_on_the_results": {"notes": ["The free electrons' plasma energy is 3.85 eV (4.3 along b, 4.0 at 23° from c and 3.2 at 14° from a). The plasmon is given for light polarised in the direction in which the crystal conducts best. That polarisation's ε₁ first rises through zero at 4.83 eV, but with an ε₂ of 2.9 that is too damped to count as a plasmon. With such a loss a zero counts only if its width is under a fifth of its energy, and this one's width is 1.01 eV. The lowest zero that is sharp, or has little loss, is the plasmon at 18.44 eV.", "Up to 8 eV, the mean ε₂ of the transitions between bands has a local peak of 5.5 at 7.0 eV. For light polarised in the direction in which the crystal conducts best, the ε₂ of the transitions between bands is already over 1 at 0.3 eV, the lowest energy that is looked at, so no onset is given. A clear window, in which it stays under 1 just above the plasmon, is looked for only where the plasmon lies under 5 eV.", "At 633 nm, depending on the polarisation, the reflectance runs from 65 to 72%, a contrast of 8 points by the unrounded values.", "Between 0.5 and 5 eV, a small sphere of it in water absorbs with its most prominent peak at 4.48 eV, where its cross-section for each volume is 110 μm² per μm³ and ε is −1.9 + 3.2i for the polarisation that absorbs most. The sphere's plasmon needs ε₁ near −3.5 and a small ε₂.", "From 4.83 eV to 6.75 eV, ε₁ is negative for one polarisation and positive for another, and that is the widest of several such stretches. But to count as hyperbolic it has to be larger in size than ε₂ in both, and no such range is 0.05 eV wide. Within that stretch it comes nearest at 5.40 eV, where ε is −0.90 + 4.0i along a and 0.87 + 3.8i along b."]}, "run_times": {"this_property": ["r²SCAN+rVV10 single point with independent-particle optics (12 atoms, 245 k-points, 203 bands, k·p interpolation between the k-points): 87 s on 16 vCPUs (AMD EPYC)."]}}